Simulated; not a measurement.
{"formula": "Nb3CS3", "space_group": "P2_1/m", "property": "optical response and colour of a metal", "method": {"name": "r²SCAN", "program": "dft", "known_error": "In our tests on 21 metals, its reflectance near 633 nm missed the measured one by 4 percentage points in the median, but by 19 to 28 in copper, TiN and AuAl₂, and in an earlier test by 38 in VN."}, "notes": ["The spectrum is that of independent particles, without local fields or spin–orbit coupling. The free electrons' damping isn't calculated, but taken as 0.1 eV. The transitions between bands are smeared by 0.1 eV, and their lifetimes, which would smooth peaks and dips, are left out.", "A reflectance is a flat surface's at normal incidence, and the colour is that of its mirror reflection in daylight. They and ε are means over polarisations. The film is free-standing and has that mean ε, and the sunlight is AM1.5G. The sphere is far smaller than the wavelength, and a value for a range is a mean over photon energy.", "The lowest plasmon is taken as the first energy at which ε₁ rises through zero with an ε₂ under 2, or under 5 if that zero is sharp. The strongest peak of energy loss can lie far higher. Over 8 eV ε₁ often grazes zero, so the plasmon can be many eV wide, and another zero could have counted. Its energy hasn't been tested against measurement."], "caution": "Some of these results are doubtful; see the notes after them.", "values": {"unscreened_plasma_energy_of_free_electrons_eV": 2.71, "least_unscreened_plasma_energy_over_polarisations_eV": 1.07, "polarisation_of_plasmon_and_onset": "in the direction in which the crystal conducts best", "lowest_plasmon_eV": 21.96, "interband_onset_eV": null, "reflectance_percent": {"450 nm": 37, "550 nm": 53, "633 nm": 53, "650 nm": 53}, "permittivity_at_633_nm": {"ε1": 4.1, "ε2": 21}, "interband_ε2": {"0.5 eV": 16, "0.75 eV": 15, "1 eV": 20, "1.25 eV": 17, "1.5 eV": 18, "2 eV": 20, "3 eV": 9.8, "5 eV": 11}, "colour_CIELAB": {"L*": 77, "a*": -3, "b*": 15, "C*": 16}, "sunlight_absorbed_by_an_opaque_piece_percent": 51, "daylight_through_a_10_nm_film_percent": 29, "width_of_hyperbolic_range_eV": 0.37, "absorption_of_a_small_sphere_in_water_um2_per_um3": {"400 to 700 nm": 17, "700 to 1350 nm": 4.3}, "mean_interband_ε2_from_800_to_2500_nm": 17}, "structure": {"cell": {"a": 7.027, "b": 3.348, "c": 9.741, "beta": 90.43}, "sites": [["Nb", "2e", 0.0882, 0.25, 0.3863], ["Nb", "2e", 0.1338, 0.25, 0.8392], ["Nb", "2e", 0.6807, 0.25, 0.3674], ["C", "2e", 0.1161, 0.25, 0.6114], ["S", "2e", 0.1237, 0.25, 0.1242], ["S", "2e", 0.6177, 0.25, 0.1216], ["S", "2e", 0.6187, 0.25, 0.6238]], "relaxed_in": "r²SCAN", "starting_structure": "a calculated one from the Alexandria database"}, "ground_state": {"method": "r²SCAN", "program": "dft", "energy_above_hull_meV_per_atom": 49, "magnetic_order": "none"}, "notes_on_the_results": {"notes": ["The free electrons' plasma energy is 2.71 eV (4.4 along b, 1.2 at 13° from a and 1.1 at 12° from c). The plasmon is given for light polarised in the direction in which the crystal conducts best. That polarisation's ε₁ first rises through zero at 1.26 eV, but with an ε₂ of 19 that is too damped to count as a plasmon. The lowest zero that is sharp, or has little loss, is the plasmon at 21.96 eV.", "Up to 8 eV, the mean ε₂ of the transitions between bands has local peaks of 23 at 1.8 eV and 11 at 5.4 eV. For light polarised in the direction in which the crystal conducts best, the ε₂ of the transitions between bands is already over 1 at 0.3 eV, the lowest energy that is looked at, so no onset is given. A clear window, in which it stays under 1 just above the plasmon, is looked for only where the plasmon lies under 5 eV.", "At 633 nm, by axis, ε is −3.0 + 20i along b, 0.72 + 28i at 40° from c and 15 + 16i at 40° from a. Depending on the polarisation, the reflectance runs from 46 to 58%, a contrast of 13 points by the unrounded values.", "Between 0.5 and 5 eV, a small sphere of it in water absorbs with its most prominent peak at 2.58 eV, where its cross-section for each volume is 25 μm² per μm³ and ε is −0.91 + 7.1i for the polarisation that absorbs most. By 5 eV that cross-section has risen further, to 33. The sphere's plasmon needs ε₁ near −3.5 and a small ε₂.", "From 0.34 eV to 0.71 eV the crystal is hyperbolic: ε₁ is negative for one polarisation and positive for another, and in both larger in size than ε₂. The loss matters least at 0.47 eV, where ε is −74 + 38i along b and 17 + 8.5i at 38° from a. Its lower end is set by the positive ε₁, and just beyond it ε is 25 + 26i at 38° from c. Its upper end is set by the negative ε₁, and just beyond it ε is −21 + 21i along b.", "Its free electrons move almost only along one direction. Such a metal often opens a gap by a Peierls distortion, which needs a larger cell or less symmetry than the relaxation allows."]}, "run_times": {"this_property": ["r²SCAN single point with independent-particle optics (14 atoms, 264 k-points, 132-point k-mesh for the optics, 161 bands, k·p interpolation between the k-points): 29 s on 16 vCPUs (AMD EPYC)."]}}